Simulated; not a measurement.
{"formula": "ZrTiZnIn", "space_group": "P4mm", "property": "plasma frequency and Fermi velocity", "method": {"name": "r²SCAN", "program": "The DFT code and BoltzTraP2 26.3.1", "known_error": "In our tests on 28 metals, its plasma frequencies missed the measured ones by 13% in the median and were mostly too high, most of all in the magnets Fe and FeSn, at 1.7 and 2.6 times the measured."}, "notes": ["BoltzTraP2 interpolated the bands from 616 irreducible k-points. The sums over the Fermi surface are at 300 K, without spin–orbit coupling. The plasma frequency is Drude's, unscreened. All electrons are taken to have one mean free path λ, which isn't calculated. Correlations that make electrons heavier are left out.", "These are the figures of the magnetic order that is given, and can change much with that order.", "The remaining notes are on the crystal's structure and ground state.", "r²SCAN can give a metal moments that are too large, or that the real one lacks, and can choose the wrong order."], "caution": "The crystal's structure or ground state is in some doubt; see the notes after the results.", "structure": {"cell": {"a": 3.011, "c": 8.284}, "sites": [["Zr", "1a", 0, 0, 0], ["Ti", "1a", 0, 0, 0.4531], ["Zn", "1b", 0.5, 0.5, 0.2365], ["In", "1b", 0.5, 0.5, 0.715]], "relaxed_in": "r²SCAN", "starting_structure": "a calculated one from the Alexandria database"}, "values": {"plasma_frequency_eV": 3.64, "rms_fermi_velocity_1e5_m_per_s": 4.14, "resistivity_times_mean_free_path_1e-16_ohm_m2": 16.8, "lowest_plasma_frequency_eV": 2.46, "highest_plasma_frequency_eV": 4.1, "resistivity_times_mean_free_path_along_best_axis_1e-16_ohm_m2": 13.6, "resistivity_times_mean_free_path_along_worst_axis_1e-16_ohm_m2": 31.1, "spin_polarisation_of_current_percent": -5}, "ground_state": {"method": "r²SCAN", "program": "dft", "energy_above_hull_meV_per_atom": 57, "magnetic_order": "ferromagnetic", "kind_of_order_is_decided_in_this_method": false}, "notes_on_the_results": {"notes": ["The plasma frequency is 4.10 eV in the ab plane and 2.46 along c, with a root mean square of 3.64.", "The resistivity times λ is 13.6 × 10⁻¹⁶ Ω m² in the ab plane and 31.1 along c, with a harmonic mean of 16.8.", "The mean plasma frequency is 2.50 eV for the majority spin and 2.64 eV for the minority spin, which add in squares. In these sums the two spins have 0.19 and 0.36 states per eV and atom, with root-mean-square velocities of 4.82 and 3.72 × 10⁵ m/s. With one relaxation time, the current's spin polarisation is 5%, in favour of the minority spin.", "The remaining notes are on the crystal's structure and ground state.", "The magnetic order is undecided, since the lowest states are too close to rank with confidence."]}, "run_times": {"this_property": ["r²SCAN single point with band energies, 5 runs (4 atoms, 3,072 k-points, spin-polarised): from 17 s (bands at 105 k-points) to 26 s (bands at 616 k-points) on 16 vCPUs (AMD EPYC), summing to 1.7 min.", "BoltzTraP2, band interpolation and Boltzmann transport, 3 runs (4 atoms): from 13 s (7 bands, 105 irreducible k-points) to 17 s (9 bands, 616 irreducible k-points) on 4 vCPUs (AMD EPYC), summing to 46 s.", "Together these used 30 vCPU-minutes."]}}